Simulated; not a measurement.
{"formula": "Rb2Mn2C12O12·2H2O", "space_group": "P2_1/c", "property": "Bader charges", "method": {"name": "r²SCAN+rVV10, with Bader's analysis of the density", "program": "our DFT code", "known_error": "In our tests on over 100 crystals, our DFT code's and VASP's mean charges of an element differed by 0.01 e in the median, and by about 0.3 e at most, in perchlorates, where our DFT code's match a calculation with all the electrons."}, "notes": ["Sites are numbered by element in the order of the structure's list, and are given only where an element's atoms differ by 0.05 e or more.", "A Bader charge is not an oxidation state: in a salt it's usually smaller, and in an alloy it also counts how the atoms share the space.", "Our own script averages the atoms' charges, and gives any maximum of the density on a bond between two like atoms of a non-metal or metalloid to those atoms.", "The remaining notes are on the crystal's structure and ground state.", "Without a U, the gap in r²SCAN+rVV10 of a compound with moments on an open d shell can be several times too narrow.", "r²SCAN+rVV10 can choose the wrong magnetic order, or give one to a crystal that really has none."], "structure": {"cell": {"a": 8.369, "b": 10.937, "c": 9.347, "beta": 118.32}, "sites": [["Rb", "4e", 0.1247, 0.1785, 0.1326], ["Mn", "4e", 0.4178, 0.5985, 0.6817], ["H", "4e", 0.3808, 0.1093, 0.4828], ["H", "4e", 0.418, 0.2478, 0.5228], ["C", "4e", 0.0564, 0.5594, 0.9012], ["C", "4e", 0.1251, 0.6128, 0.7921], ["C", "4e", 0.1179, 0.0096, 0.6682], ["C", "4e", 0.1724, 0.5528, 0.0684], ["C", "4e", 0.2422, 0.0302, 0.8474], ["C", "4e", 0.3441, 0.6266, 0.1367], ["O", "4e", 0.0448, 0.6997, 0.7016], ["O", "4e", 0.2103, 0.5267, 0.4478], ["O", "4e", 0.2615, 0.5549, 0.7993], ["O", "4e", 0.3283, 0.7317, 0.0761], ["O", "4e", 0.3664, 0.1088, 0.8829], ["O", "4e", 0.3871, 0.1718, 0.559], ["O", "4e", 0.4899, 0.5845, 0.2482]], "relaxed_in": "r²SCAN+rVV10", "starting_structure": "a measured one from the Crystallography Open Database"}, "values": {"mean_charges_e": {"Rb": 0.89, "Mn": 1.61, "H": 0.62, "C": 0.87, "O": -1.28}, "charges_of_unlike_sites_e": {"C1": -0.04, "C2": 1.77, "C3": -0.03, "C4": 0.01, "C5": 1.76, "C6": 1.75, "O1": -1.28, "O2": -1.29, "O3": -1.3, "O4": -1.28, "O5": -1.29, "O6": -1.23, "O7": -1.29}, "mean_basin_volumes_Å3": {"Rb": 24.5, "Mn": 10.1, "H": 2.3, "C": 6.7, "O": 15.5}}, "ground_state": {"method": "r²SCAN+rVV10", "program": "our DFT code", "energy_above_hull_meV_per_atom": 123, "magnetic_order": "antiferromagnetic"}, "run_times": {"this_property": ["Our DFT code, r²SCAN+rVV10 single point with Bader charges (68 atoms, 60 k-points, spin-polarised): 3.4 min on 16 vCPUs (AMD EPYC)."]}}